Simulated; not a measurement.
{"formula": "ZnSnP2", "space_group": "I-42d", "property": "spin–orbit splittings at the band edges", "method": {"name": "r²SCAN with spin–orbit coupling", "program": "dft", "known_error": "In our tests on 11 semiconductors with no atom heavier than tellurium, r²SCAN's split-off energies were typically 5% under the measured ones (in Carrier and Wei, arXiv:cond-mat/0403409), while its gaps are usually too narrow, and its spin splittings have had only one test against measurement (Sakano et al., arXiv:1205.3005)."}, "notes": ["The bands, and so the gap, were made self-consistent with spin–orbit coupling, with no atom moved.", "The remaining notes are on the crystal's structure and ground state.", "The gap in r²SCAN is typically 20 to 30% too narrow, by our tests."], "structure": {"cell": {"a": 5.651, "c": 11.324}, "sites": [["Zn", "4a", 0, 0, 0], ["Sn", "4b", 0, 0, 0.5], ["P", "8d", 0.2283, 0.25, 0.125]], "relaxed_in": "r²SCAN", "starting_structure": "a calculated one from the Materials Project"}, "values": {"r²SCAN_gap_without_the_coupling_eV": 1.25, "r²SCAN_gap_with_the_coupling_eV": 1.23, "valence_top_at": "Γ", "conduction_bottom_at": "Γ", "valence_split_off_energy_eV": 0.077, "valence_spin_splitting_meV": 0, "valence_spin_splitting_coefficient_α_eV_Å": "under 0.05", "conduction_spin_splitting_meV": 0, "conduction_spin_splitting_coefficient_α_eV_Å": "under 0.05"}, "measured": ["The measured band gap is about 1.67 eV, at room temperature, by photoluminescence, on a bulk crystal, taken here to be of the form with space group I-42d (Nakatsuka et al., 2017).", "A measured gap includes the effects of vibrations and of spin–orbit coupling, which usually narrow it, and an optical one is lower again by the exciton's binding. Where the gap is indirect, a value that isn't said to be direct or indirect may be the lowest direct gap.", "Measured: band gap 1.45 eV (298 K).", "Measured: band gap 1.69 eV (295 K, band-to-band photoluminescence).", "Measured: band gap 1.6 eV (chalcopyrite, direct, approximate value)."], "ground_state": {"method": "r²SCAN", "program": "dft", "energy_above_hull_meV_per_atom": 0, "magnetic_order": "none"}, "notes_on_the_results": {"notes": ["Without the coupling, the valence edge at Γ has three levels within 5.9 meV. With it, the second pair of levels there lies 5.1 meV lower than the first, and the third 79 meV lower. That fits one threefold level which the crystal field has split, with a split-off energy of 77 meV, though the levels' orbitals weren't examined.", "Without the coupling, the conduction edge isn't a threefold level that lies clear of the other bands, so it gets no split-off energy.", "Spins at the valence edge: the band's two branches lie within 1 meV of each other. Near Γ they have no splitting that is linear in k, or one with a coefficient under 0.05 eV Å.", "Spins at the conduction edge: the band's two branches lie within 1 meV of each other. Near Γ they have no splitting that is linear in k, or one with a coefficient under 0.05 eV Å."]}, "run_times": {"this_property": ["r²SCAN+SOC single point with band energies (8 atoms, 75 k-points, with a search for the band edges): 30 s on 16 vCPUs (AMD EPYC)."]}}